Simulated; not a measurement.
{"material": "P2₁/m TiS₃(001) on P4₂/n Ag₄SiO₄(111)", "family": "junctions of semiconductors and insulators", "design": {"substrate": "Ag4SiO4", "film": "TiS3", "fit": 1}, "method": "One abrupt interface between two stoichiometric slabs in vacuum, at 0 K, with the film strained to the substrate. Indices are on the axes of each space group's standard setting. Each crystal was relaxed beforehand in r²SCAN+rVV10 in VASP. The learned potential PET-MAD ranked its faces and endings, and with D3 chose the arrangement, and but for magnetic metals and some other magnets set the film's thinning and inner displacements and each slab's far face, which DFT holds as they are. r²SCAN+rVV10 in our DFT code (PAW, 480 eV, dipole correction) relaxed up to 6 Å on each side of the interface, and the same atoms of each slab alone, for up to three pairs of endings. The values are those of the pair with the highest work of separation less the cost of its two cuts, which is the potential's less what the bare slabs gain in DFT. Band edges are those of the unstrained bulk crystals in HSE06, plus any spin–orbit shift from r²SCAN in VASP, lined up by the atoms' potentials in each slab's middle, and followed to the interface along any field there.", "check_against_measurements": {"summary": "The valence offsets were compared with published measurements on 103 pairs, whatever face was measured, and the conduction offsets on 40, many of them derived from measured gaps. They were 0.91 and 0.93 eV off (root mean square). Half of the valence offsets were within 0.38 eV, but 19 missed by over 1 eV, and the worst by 3.9 eV. Sorted afterwards, those with a face that is said to be made neutral by a partly filled plane, or with a warning of a field, did no better than predicting no change, and those with a gap of over 6 eV were about 1.2 eV off. The work and the dipole are unchecked. About a fifth of the library was added after this comparison: most of its magnets, ordered alloys and semimetals, every crystal of over 24 atoms, and those with Pr, Nd or a noble gas.", "properties": {"valence offset": {"bar": "missed, with a mean error in a change of 0.92 eV, against a bar of 0.35 and 1.76 for predicting no change", "least_change_taken_as_resolved": "0.95 eV"}, "conduction offset": {"bar": "missed, with a mean error in a change of 0.70 eV, against a bar of 0.35 and 1.42 for predicting no change", "least_change_taken_as_resolved": "0.95 eV"}}}, "warnings": ["Nothing tests how far the two crystals would react in time, or whether this interface could be grown. Other faces, endings or oxygen contents can give very different values."], "caution": "Some of these results are doubtful; see the notes after them.", "substrate": {"formula": "Ag4SiO4", "space_group": "P4_2/n", "lattice_lengths_A": [7.396, 7.396, 4.676], "face": "(111)", "cells_in_the_ending": 1, "outer_planes_before_relaxing": "O, AgO at 0.6 Å, AgSiO at 1.0 Å, AgO at 1.4 Å", "on_the_relaxed_bare_face": "each element's outermost atom lies at a depth of 0.0 Å for O, 0.4 Å for Ag and 0.9 Å for Si", "hse06_gap_eV": 1.8, "r2scan_rvv10_gap_without_spin_orbit_coupling_eV": 0.93, "spin_orbit_coupling_included": true, "bare_ionisation_energy_eV": 6.45, "bare_electron_affinity_eV": 4.65}, "film": {"formula": "TiS3", "space_group": "P2_1/m", "lattice_lengths_A": [4.988, 3.403, 8.81], "face": "(001)", "cells_in_the_ending": 1, "outer_planes_before_relaxing": "S₂, Ti at 1.5 Å, S at 2.4 Å", "on_the_relaxed_bare_face": "each element's outermost atom lies at a depth of 0.0 Å for S and 1.5 Å for Ti", "note": "The lattice lengths are the unstrained crystal's, and the bare levels the strained film's.", "hse06_gap_eV": 1.09, "r2scan_rvv10_gap_without_spin_orbit_coupling_eV": 0.49, "spin_orbit_coupling_included": false, "bare_ionisation_energy_eV": 5.96, "bare_electron_affinity_eV": 4.88}, "fit": "4 cells of TiS₃(001) on 1 of Ag₄SiO₄(111), with [1-20] along [01-1], in 73.4 Å² and 222 atoms; the film is strained by +4.9% and +3.1% in the plane and −1.9% along its normal", "values": {"valence_offset_eV": -0.12, "conduction_offset_eV": -0.83, "work_of_separation_J_per_m2": 0.4, "shortest_distance_across_A": 2.52, "interface_dipole_eV": -0.6, "alignment": "between types I and II, as the two valence edges are nearly level"}, "standard_errors": {"valence_offset_eV": 0.2, "conduction_offset_eV": 0.2, "interface_dipole_eV": 0.2}, "definitions": {"valence_offset_eV": "The film's valence edge less the substrate's.", "conduction_offset_eV": "The film's conduction edge less the substrate's.", "work_of_separation_J_per_m2": "The energy to part the interface into two relaxed slabs, with the film still strained.", "shortest_distance_across_A": "The shortest distance between an atom of the substrate and one of the film.", "interface_dipole_eV": "How far joining raises the film's levels against the substrate's, from where a common vacuum level puts them.", "standard_errors": "Rough allowances for tied endings, a field in a slab, charge in r²SCAN's bands or a semimetal's gap on the k-mesh. They aren't statistical, and leave out the method's own error."}, "search": ["the learned potential PET-MAD, with D3's dispersion, relaxed 32 placings, and has a work of separation of 0.46 J/m² for this one", "Ag₄SiO₄ ends, before relaxing and in one cell of its face, in O, AgO at 0.6 Å, AgSiO at 1.0 Å, AgO at 1.4 Å", "TiS₃ ends, before relaxing and in one cell of its face, in S₂, Ti at 1.5 Å, S at 2.4 Å"], "other_endings": [], "bonding": "shortest distance across 2.52 Å (S–Ag, the film's atom first); contacts within 1.17 times their covalent radii and 0.7 Å of both atoms' shortest: S–Ag 2.7 per nm² at 2.52–2.60 Å", "structure": {"cell_A": [[8.75, 0.0, 0.0], [-2.499, 8.386, 0.0], [0.0, 0.0, 64.0]], "symbols": "O Ag O O Ag Si O Ag Ag Ag Ag O Si Ag O O Ag O O Ag O O Ag Si O Ag Ag Ag Ag O Si Ag O O Ag O O Ag O O Ag Si O Ag Ag Ag Ag O Si Ag O O Ag O O Ag O O Ag Si O Ag Ag Ag Ag O Si Ag O O Ag O O Ag O O Ag Si O Ag Ag Ag Ag O Si Ag O O Ag O O Ag O O Ag Si O Ag Ag Ag Ag O Si Ag O O Ag O O Ag O O Ag Si O Ag Ag Ag Ag O Si Ag O O Ag O S S Ti S S Ti S S S S Ti S S Ti S S S S Ti S S Ti S S S S Ti S S Ti S S S S Ti S S Ti S S S S Ti S S Ti S S S S Ti S S Ti S S S S Ti S S Ti S S S S Ti S S Ti S S S S Ti S S Ti S S S S Ti S S Ti S S S S Ti S S Ti S S", "substrate_atoms": 126, "positions_from_the_learned_potential_A": [[5.31, 0.78, 7.62], [3.44, 0.18, 8.06], [7.31, 2.5, 8.23], [4.78, 3.38, 8.23], [0.13, 1.17, 8.46], [5.73, 2.07, 8.5], [-0.98, 8.0, 8.6], [2.67, 2.81, 8.71], [5.3, 5.15, 9.26], [-0.76, 4.13, 9.35], [2.08, 6.8, 9.94], [5.64, 1.65, 10.12], [-1.17, 7.32, 10.09], [4.44, 8.33, 10.39], [-0.21, 5.98, 10.18], [6.02, 6.89, 10.3], [3.79, 0.92, 10.93], [2.54, 3.1, 10.91], [1.82, 0.02, 11.22], [0.64, 2.37, 11.43], [4.68, 4.58, 11.67], [2.21, 5.55, 11.81], [6.28, 3.21, 11.9], [3.11, 4.21, 11.96], [7.61, 1.56, 12.2], [-0.22, 5.24, 12.27], [2.69, 7.34, 12.82], [5.46, 6.19, 12.8], [-0.36, 8.21, 13.33], [3.04, 3.58, 13.47], [7.5, 0.93, 13.7], [4.32, 1.89, 13.79], [5.91, 7.97, 13.84], [5.94, 0.55, 14.03], [1.3, 2.72, 14.31], [0.06, 4.94, 14.4], [8.06, 2.05, 14.75], [6.82, 4.27, 14.83], [2.18, 6.44, 15.11], [-0.29, 7.41, 15.31], [3.8, 5.1, 15.36], [0.62, 6.06, 15.45], [5.08, 3.41, 15.67], [5.98, 7.17, 15.82], [2.66, 0.85, 16.29], [2.97, 8.0, 16.35], [-0.36, 1.69, 16.81], [0.54, 5.44, 16.96], [5.0, 2.8, 17.19], [1.82, 3.75, 17.27], [5.91, 1.44, 17.32], [3.44, 2.42, 17.52], [-1.2, 4.59, 17.8], [6.31, 6.8, 17.88], [5.56, 3.92, 18.24], [4.32, 6.13, 18.32], [-0.32, 8.3, 18.6], [8.46, 0.89, 18.8], [1.3, 6.97, 18.85], [-1.88, 7.92, 18.93], [2.58, 5.27, 19.16], [5.98, 0.65, 19.31], [0.16, 2.72, 19.77], [2.97, 1.48, 19.83], [5.89, 3.55, 20.3], [-1.96, 7.31, 20.45], [2.5, 4.66, 20.67], [-0.68, 5.62, 20.76], [3.41, 3.31, 20.81], [0.94, 4.28, 21.01], [5.05, 6.45, 21.29], [6.31, 0.28, 21.37], [3.07, 5.78, 21.72], [1.82, 8.0, 21.81], [-0.32, 1.78, 22.09], [5.96, 2.75, 22.28], [1.3, 0.44, 22.33], [6.87, 1.4, 22.42], [0.08, 7.14, 22.65], [3.49, 2.51, 22.79], [6.41, 4.58, 23.26], [0.47, 3.34, 23.32], [3.39, 5.41, 23.78], [6.8, 0.78, 23.93], [-0.0, 6.52, 24.16], [5.57, 7.48, 24.24], [0.91, 5.17, 24.29], [-1.56, 6.14, 24.49], [2.55, 8.31, 24.77], [3.81, 2.14, 24.85], [0.57, 7.64, 25.21], [1.82, 1.47, 25.29], [5.93, 3.64, 25.57], [3.46, 4.61, 25.77], [7.56, 2.31, 25.82], [4.38, 3.26, 25.9], [0.08, 0.61, 26.13], [0.99, 4.37, 26.28], [3.94, 6.39, 26.8], [6.7, 5.26, 26.76], [0.8, 7.3, 27.32], [4.19, 2.62, 27.38], [0.01, 0.0, 27.66], [5.51, 0.91, 27.61], [-1.59, 7.03, 27.81], [4.69, 8.01, 27.91], [2.46, 1.81, 28.24], [1.47, 4.22, 28.38], [0.56, 1.06, 28.78], [-0.51, 3.37, 28.55], [3.44, 5.82, 29.29], [0.86, 6.61, 29.41], [4.95, 4.29, 28.98], [1.9, 5.33, 29.51], [6.35, 2.55, 29.06], [-1.59, 5.84, 29.71], [3.91, 0.07, 30.23], [4.18, 7.55, 30.35], [0.81, 0.73, 30.99], [1.77, 4.67, 31.0], [6.27, 2.26, 30.69], [3.2, 3.16, 31.19], [7.27, 1.07, 31.13], [4.74, 1.78, 31.08], [-0.21, 4.12, 31.3], [6.51, 3.74, 31.36], [4.15, 6.91, 56.38], [-0.2, 1.09, 56.37], [7.77, 2.96, 54.9], [6.19, 0.85, 54.04], [0.42, 1.91, 53.18], [5.1, 8.18, 52.32], [6.8, 1.68, 50.87], [5.6, 0.04, 50.83], [0.29, 1.77, 47.84], [7.85, 0.12, 47.8], [7.06, 2.0, 46.34], [2.98, 8.28, 45.48], [8.46, 0.95, 44.61], [4.39, 7.23, 43.75], [6.09, 0.72, 42.29], [-0.74, 3.27, 42.25], [8.33, 0.81, 39.26], [4.64, 7.55, 39.22], [6.34, 1.05, 37.76], [-0.86, 3.13, 36.95], [5.25, 8.37, 36.03], [0.5, 2.02, 35.24], [2.85, 8.08, 33.64], [7.21, 2.3, 33.9], [6.96, 4.82, 56.38], [0.12, 7.38, 56.37], [1.83, 0.87, 54.9], [6.51, 7.14, 54.04], [0.73, 8.2, 53.18], [-0.84, 6.09, 52.32], [-1.64, 7.97, 50.87], [5.91, 6.33, 50.83], [0.61, 8.06, 47.84], [-0.59, 6.41, 47.8], [-1.38, 8.29, 46.34], [5.8, 6.18, 45.48], [0.02, 7.24, 44.61], [7.2, 5.13, 43.75], [6.4, 7.01, 42.29], [2.07, 1.18, 42.25], [-0.11, 7.1, 39.26], [-1.3, 5.45, 39.22], [-2.09, 7.34, 37.76], [1.94, 0.96, 36.9], [-0.7, 6.28, 36.03], [0.87, 8.3, 35.17], [5.71, 6.04, 33.69], [1.32, 0.31, 33.41], [3.84, 0.63, 56.38], [5.74, 3.19, 56.37], [4.95, 5.06, 54.9], [3.38, 2.94, 54.04], [6.36, 4.0, 53.18], [4.79, 1.89, 52.32], [3.99, 3.78, 50.87], [2.79, 2.13, 50.83], [6.23, 3.86, 47.84], [5.04, 2.22, 47.8], [4.24, 4.1, 46.34], [2.67, 1.99, 45.48], [5.65, 3.05, 44.61], [4.07, 0.94, 43.75], [3.28, 2.82, 42.29], [5.2, 5.37, 42.25], [5.52, 2.91, 39.26], [4.33, 1.26, 39.22], [3.53, 3.15, 37.76], [5.06, 5.24, 36.92], [4.92, 2.09, 36.05], [6.46, 4.19, 35.22], [2.58, 1.87, 33.84], [4.46, 4.43, 33.7], [1.02, 2.72, 56.38], [2.93, 5.28, 56.37], [2.14, 7.16, 54.9], [0.57, 5.04, 54.04], [3.54, 6.1, 53.18], [1.97, 3.99, 52.32], [1.18, 5.87, 50.87], [-0.03, 4.23, 50.83], [3.42, 5.96, 47.84], [2.23, 4.31, 47.8], [1.43, 6.2, 46.34], [-0.14, 4.09, 45.48], [2.83, 5.15, 44.61], [1.26, 3.03, 43.75], [0.46, 4.92, 42.29], [2.39, 7.47, 42.25], [2.71, 5.01, 39.26], [1.51, 3.36, 39.22], [0.72, 5.24, 37.76], [2.27, 7.33, 36.89], [2.12, 4.18, 36.05], [3.67, 6.26, 35.16], [-0.24, 3.87, 33.84], [1.63, 6.46, 33.73]], "relaxed_positions_A": [[5.31, 0.78, 7.62], [3.44, 0.18, 8.06], [7.31, 2.5, 8.23], [4.78, 3.38, 8.23], [0.13, 1.17, 8.46], [5.73, 2.07, 8.5], [-0.98, 8.0, 8.6], [2.67, 2.81, 8.71], [5.3, 5.15, 9.26], [-0.76, 4.13, 9.35], [2.08, 6.8, 9.94], [5.64, 1.65, 10.12], [-1.17, 7.32, 10.09], [4.44, 8.33, 10.39], [-0.21, 5.98, 10.18], [6.02, 6.89, 10.3], [3.79, 0.92, 10.93], [2.54, 3.1, 10.91], [1.82, 0.02, 11.22], [0.64, 2.37, 11.43], [4.68, 4.58, 11.67], [2.21, 5.55, 11.81], [6.28, 3.21, 11.9], [3.11, 4.21, 11.96], [7.61, 1.56, 12.2], [-0.22, 5.24, 12.27], [2.69, 7.34, 12.82], [5.46, 6.19, 12.8], [-0.36, 8.21, 13.33], [3.04, 3.58, 13.47], [7.5, 0.93, 13.7], [4.32, 1.89, 13.79], [5.91, 7.97, 13.84], [5.94, 0.55, 14.03], [1.3, 2.72, 14.31], [0.06, 4.94, 14.4], [8.06, 2.05, 14.75], [6.82, 4.27, 14.83], [2.18, 6.44, 15.11], [-0.29, 7.41, 15.31], [3.8, 5.1, 15.36], [0.62, 6.06, 15.45], [5.08, 3.41, 15.67], [5.98, 7.17, 15.82], [2.66, 0.85, 16.29], [2.97, 8.0, 16.35], [-0.36, 1.69, 16.81], [0.54, 5.44, 16.96], [5.0, 2.8, 17.19], [1.82, 3.75, 17.27], [5.91, 1.44, 17.32], [3.44, 2.42, 17.52], [-1.2, 4.59, 17.8], [6.31, 6.8, 17.88], [5.56, 3.92, 18.24], [4.32, 6.13, 18.32], [-0.32, 8.3, 18.6], [8.46, 0.89, 18.8], [1.3, 6.97, 18.85], [-1.88, 7.92, 18.93], [2.58, 5.27, 19.16], [5.98, 0.65, 19.31], [0.16, 2.72, 19.77], [2.97, 1.48, 19.83], [5.89, 3.55, 20.3], [-1.96, 7.31, 20.45], [2.5, 4.66, 20.67], [-0.68, 5.62, 20.76], [3.41, 3.31, 20.81], [0.94, 4.28, 21.01], [5.05, 6.45, 21.29], [6.31, 0.28, 21.37], [3.07, 5.78, 21.72], [1.82, 8.0, 21.81], [-0.32, 1.78, 22.09], [5.96, 2.75, 22.28], [1.3, 0.44, 22.33], [6.87, 1.4, 22.42], [0.08, 7.14, 22.65], [3.49, 2.51, 22.79], [6.41, 4.58, 23.26], [0.47, 3.34, 23.32], [3.39, 5.41, 23.78], [6.8, 0.78, 23.93], [0.0, 6.52, 24.16], [5.57, 7.48, 24.24], [0.91, 5.17, 24.29], [-1.56, 6.14, 24.49], [2.55, 8.31, 24.77], [3.81, 2.14, 24.85], [0.57, 7.64, 25.21], [1.82, 1.47, 25.29], [5.93, 3.64, 25.57], [3.46, 4.61, 25.77], [7.56, 2.31, 25.82], [4.38, 3.26, 25.9], [0.08, 0.61, 26.13], [0.99, 4.37, 26.28], [3.92, 6.41, 26.78], [6.71, 5.25, 26.76], [0.82, 7.31, 27.32], [4.21, 2.63, 27.39], [0.01, 0.0, 27.66], [5.5, 0.89, 27.63], [-1.57, 7.04, 27.79], [4.7, 8.01, 27.92], [2.47, 1.81, 28.23], [1.46, 4.2, 28.37], [0.56, 1.06, 28.78], [-0.55, 3.37, 28.53], [3.44, 5.78, 29.3], [0.86, 6.58, 29.41], [4.99, 4.3, 29.01], [1.9, 5.3, 29.5], [6.33, 2.54, 29.11], [-1.55, 5.92, 29.72], [3.91, 0.04, 30.21], [4.22, 7.51, 30.32], [0.8, 0.72, 30.98], [1.75, 4.62, 30.98], [6.25, 2.21, 30.72], [3.14, 3.07, 31.1], [7.26, 1.0, 31.14], [4.72, 1.72, 31.11], [-0.24, 4.09, 31.28], [6.51, 3.65, 31.46], [4.16, 6.9, 56.42], [-0.19, 1.08, 56.41], [7.77, 2.95, 54.94], [6.2, 0.83, 54.08], [0.43, 1.89, 53.22], [5.11, 8.17, 52.36], [6.81, 1.67, 50.91], [5.61, 0.02, 50.87], [0.3, 1.75, 47.88], [7.86, 0.1, 47.84], [7.06, 1.99, 46.38], [2.99, 8.27, 45.52], [8.47, 0.94, 44.65], [4.39, 7.21, 43.79], [6.1, 0.71, 42.33], [-0.73, 3.26, 42.29], [8.34, 0.8, 39.3], [4.65, 7.54, 39.26], [6.35, 1.03, 37.81], [-0.84, 3.13, 37.0], [5.25, 8.36, 36.06], [0.51, 2.02, 35.26], [2.89, 8.08, 33.68], [7.23, 2.31, 33.89], [6.97, 4.8, 56.42], [0.12, 7.37, 56.41], [1.84, 0.85, 54.94], [6.52, 7.12, 54.08], [0.74, 8.18, 53.22], [-0.83, 6.07, 52.36], [-1.63, 7.95, 50.91], [5.92, 6.31, 50.87], [0.61, 8.04, 47.88], [-0.58, 6.39, 47.84], [-1.37, 8.28, 46.38], [5.8, 6.17, 45.52], [0.03, 7.23, 44.65], [7.21, 5.11, 43.79], [6.41, 7.0, 42.33], [2.08, 1.16, 42.29], [-0.1, 7.09, 39.3], [-1.29, 5.44, 39.26], [-2.09, 7.32, 37.81], [1.95, 0.95, 36.94], [-0.69, 6.27, 36.06], [0.89, 8.29, 35.2], [5.74, 6.02, 33.73], [1.31, 0.31, 33.41], [3.84, 0.61, 56.42], [5.75, 3.17, 56.41], [4.96, 5.04, 54.94], [3.39, 2.93, 54.08], [6.36, 3.99, 53.22], [4.79, 1.88, 52.36], [4.0, 3.76, 50.91], [2.79, 2.12, 50.87], [6.24, 3.85, 47.88], [5.04, 2.2, 47.84], [4.25, 4.09, 46.38], [2.68, 1.98, 45.52], [5.65, 3.04, 44.65], [4.08, 0.92, 43.79], [3.28, 2.81, 42.33], [5.21, 5.36, 42.29], [5.53, 2.89, 39.3], [4.33, 1.25, 39.26], [3.54, 3.13, 37.81], [5.07, 5.23, 36.96], [4.93, 2.08, 36.08], [6.49, 4.18, 35.26], [2.6, 1.85, 33.87], [4.47, 4.43, 33.71], [1.03, 2.71, 56.42], [2.94, 5.27, 56.41], [2.15, 7.14, 54.94], [0.58, 5.02, 54.08], [3.55, 6.09, 53.22], [1.98, 3.97, 52.36], [1.18, 5.86, 50.91], [-0.02, 4.22, 50.87], [3.43, 5.95, 47.88], [2.23, 4.3, 47.84], [1.44, 6.18, 46.38], [-0.13, 4.07, 45.52], [2.84, 5.13, 44.65], [1.27, 3.02, 43.79], [0.47, 4.9, 42.33], [2.4, 7.45, 42.29], [2.71, 4.99, 39.3], [1.52, 3.34, 39.26], [0.73, 5.23, 37.81], [2.28, 7.32, 36.94], [2.13, 4.18, 36.08], [3.69, 6.25, 35.19], [-0.21, 3.88, 33.87], [1.63, 6.47, 33.73]], "largest_force_eV_per_A": 0.018}, "notes_on_the_results": {"warnings": ["In the slab of TiS₃, the elements' potentials have shifted from the bulk's by amounts that differ by 0.26 eV, and their mean places its edges.", "In r²SCAN's narrower gaps the two crystals' bands overlap, so charge that passes between them may make the offsets too small.", "The calculated cell of Ag₄SiO₄ differs in shape from its measured one by over 5%, so the fit and the strains may not be the real crystal's."]}, "run_times": ["structure search with the learned potential PET-MAD and D3 (222 atoms): 573 s on 16 vCPUs (AMD EPYC).", "r²SCAN+rVV10 potentials and edges of a bulk crystal in our DFT code, 2 runs (8 to 18 atoms): 4 to 8 s each on 16 vCPUs (AMD EPYC).", "HSE06 band edges of a bulk crystal in our DFT code, 2 runs (8 to 18 atoms): 6 to 10 s each on 16 vCPUs (AMD EPYC).", "r²SCAN+rVV10 relaxation of a slab in our DFT code, 3 runs (96 to 222 atoms): 54 to 663 s each on 16 vCPUs (AMD EPYC).", "r²SCAN+rVV10 single point of a slab in our DFT code (222 atoms): 312 s on 60 vCPUs (Intel Xeon).", "r²SCAN+rVV10 single point of a slab in our DFT code, 2 runs (96 to 126 atoms): 60 to 196 s each on 16 vCPUs (AMD EPYC)."]}